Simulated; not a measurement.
{"formula": "MnRuRhSb", "space_group": "F-43m", "property": "vacancy", "of": {"defect": "Rh vacancy", "charge": 0}, "method": {"name": "r²SCAN supercell, relaxed in a fixed cell", "program": "dft", "known_error": "In 25 pure metals the vacancy's energy was 0.3 eV from the measured one on average and up to 1.1 eV off; no alloy or metallic compound was checked, and of magnetic compounds only two oxides, whose O vacancies were 0.3 and 0.9 eV too high."}, "notes": ["It is in a ferromagnetic supercell of 64 atoms that repeats every 10.8 Å.", "In the compound the chemical potential of Rh is at most its element's, and wherever it is lower, the vacancy costs less by as much.", "The values leave out spin–orbit coupling.", "The remaining notes are on the crystal's structure and ground state.", "r²SCAN can give a metal moments that are too large, or that the real one lacks, and can choose the wrong order."], "structure": {"cell": {"a": 6.238}, "sites": [["Mn", "4a", 0, 0, 0], ["Ru", "4c", 0.25, 0.25, 0.25], ["Rh", "4d", 0.75, 0.75, 0.75], ["Sb", "4b", 0.5, 0.5, 0.5]], "relaxed_in": "r²SCAN", "starting_structure": "a calculated one from the Alexandria database"}, "values": {"formation_energy_with_its_atom_put_in_its_element_eV": 0.63, "the_same_with_no_atom_moved_eV": 1.13, "element_as": "fcc Rh (space group Fm-3m)", "change_of_net_moment_muB": -2.9}, "ground_state": {"method": "r²SCAN", "program": "dft", "energy_above_hull_meV_per_atom": 16, "magnetic_order": "ferromagnetic"}, "notes_on_the_results": {"notes": ["Relaxing moves the nearest atoms: 4 Mn by 0.07 Å inwards; 4 Sb by 0.14 Å inwards; 6 Ru by 0.05 Å outwards.", "A learned potential (PET-OMat) gave DFT its first guess, and found no other low minimum by pushing the atoms around this vacancy."]}, "run_times": {"this_property": ["The learned potential PET-OMat, relaxations of a supercell with a vacancy (63 atoms, 1 defect position): 33 s on 16 vCPUs (AMD EPYC).", "r²SCAN relaxation in a fixed cell, 2 runs (3×3×3 k-mesh, spin-polarised): 96 s (63 atoms, 5 steps) and 2.5 min (64 atoms, 4 steps) on 16 vCPUs (Intel Xeon).", "r²SCAN single point, 2 runs (4 atoms, spin-polarised): 10 s (432 k-points) and 12 s (3,456 k-points) on 4 vCPUs.", "r²SCAN single point, 2 runs (63 atoms, spin-polarised): 38 s (3×3×3 k-mesh) and 5.2 min (6×6×6 k-mesh) on 16 vCPUs.", "Together these used 2.8 vCPU-hours.", "Its runs, timed or not, include those on the perfect crystal, but not any shared ones behind its element's energy."]}}